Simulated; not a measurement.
{"case": "Zr in place of Ni at the interface of NiSi₂(110) on Si(110)", "method": "The results below are calculated by density functional theory, and not measured. Each follows the name of its functional. The learned potential PET-MAD relaxed 117 starting structures. From its lowest, undistorted sites and displacements of the best, r²SCAN in our DFT code (PAW, 500 eV, Gaussian smearing of 0.1 eV) relaxed 19 to 0.02 eV/Å on a shifted 3×3 k-mesh, and gave the listed sites' values on 6×5. The slab has a dipole correction. Its two ends are held, at the distance that PET-MAD's relaxation or else the clean cell gave, unless r²SCAN's stress across it was over 0.3 GPa and so reset that. HSE06, also in our DFT code, ran on the whole cell at r²SCAN's structures. Its value is its difference from r²SCAN on 4×3, added to r²SCAN's. Taking that on 3×3 instead moves the energies and shifts that are given by up to 0.01 eV. For 3 of HSE06's sites our DFT code warned that a state with a gap or unpaired electrons might lie lower, which wasn't pursued. Band edges are the bulk crystal's in the same functional, placed in the cell by the potential at its atoms. For the lower density, only each region's lowest site, and any undistorted rival of a distorted one, were relaxed again by r²SCAN in a wider cell, with spin where they had it and values on 3×3. The meshes leave a change of under about 0.03 eV between the densities unresolved. A site has spin only where a moment is given. Nothing has spin–orbit coupling.", "check_against_measurements": "This method failed its check against measurements: r²SCAN missed 14 segregation and partition energies at silicides and germanides by 0.46 eV (root mean square), against 0.28 eV for guessing zero, though nearly all of those rest on one study each and about half weren't at equilibrium. Its shifts at the lowest site missed 22 measured changes in the effective barrier, mostly at unknown densities of dopant, by 0.26 eV, against 0.29 eV for guessing no change, and had the right sign for only 11 of the 15 that were 0.1 eV or more. No measurement tested the segregation energy from the semiconductor's interior, which site is lowest, the barriers themselves, or any value in HSE06 or at the lower density.", "numerical_checks": "In 24 cases at contacts, r²SCAN single points in VASP came within 0.08 eV of our DFT code's for one segregation energy each and any shift, and a finer k-mesh moved those by up to 0.04 eV. A longer search found no lower site for that energy but for a form of Se in Si that only a dense sheet can take. A slab thinner by a fifth moved four dopants' energies at one contact by up to 0.07 eV from the semiconductor's interior and 0.13 eV from the metal's.", "limits": "This is one ordered interface at 0 K, with one dopant atom in each cell. It has no steps, dislocations, vacancies, clusters or second phases, which can dominate a real sample, and nothing tests whether so much of the dopant would dissolve.", "interface": "Calculated figures here are r²SCAN's, unless another method is named. NiSi₂ (fluorite type, space group Fm-3m, with a = 5.39 Å before straining) is laid with its (110) face on Si(110), and its [0 0 1] direction along the semiconductor's [0 0 1]. The semiconductor has r²SCAN's own lattice, and the contact is strained to fit it, by +1.1% both along that direction and across it. That leaves it under a mean tension of 2.0 GPa, which a relaxed film lacks. That stress lowers a dopant's energy inside the contact by about 0.06 eV for each 5 Å³ that it adds, and does the opposite for one that shrinks the crystal. The Si ends in a plane of 6 Si. The next plane has 6 Si and 3 Ni, and the one over it 6 Si and 3 Ni. The bonds from the semiconductor to the contact, up to 1.2 times the sum of the covalent radii, are 6 Si–Si of 2.37 to 2.61 Å and 3 Si–Ni of 2.37 Å. The slab has 29 Å of the semiconductor under 15 Å of the contact. The contact's far face is held on the strained crystal's sites, and is bare. Hydrogen closes every bond of the semiconductor's far face. The learned potential PET-MAD searched over where each crystal ends and how the two lie, with single atoms of Ni and Si added or removed, and r²SCAN relaxed 10 of its lowest structures. The lowest of those was taken. Short anneals with that potential then found no lower arrangement of the same atoms. The search may have missed a lower structure, and kept only abrupt ones, so any mixing or further reaction of the two crystals is left out. The structure wasn't compared with a measured one.", "definitions": "The segregation energy is that of the cell with Zr on the lowest site found at the interface, less that with it on the lowest found in one side's interior, both in place of Ni. It is negative where the dopant prefers the interface, which reaches from about 3.9 Å under the boundary to 3.8 Å over it. The boundary is the height at which Si, below, meets NiSi₂. The energies in sites count from that lowest site at the interface. Every cell is neutral and has one dopant, so in an interior too the dopants form a sheet. Its carriers can pass to the other side, 1 to 2 nm away, so that reference isn't a bulk crystal's at a set Fermi level. The shift is the doped cell's barrier for electrons less the clean cell's, from the electrostatic potential at the deep atoms of each side, so that it includes any band bending in the first 1 to 2 nm. The barrier for holes changes by as much the other way. A barrier lies between the Fermi level and a band edge of bulk Si, and is negative where the Fermi level is in that band. Zr was also tried in place of Si or as an interstitial, with DFT only where the potential put that near the lowest. Sites that replace different atoms are compared at the chemical potentials that the crystals Si and NiSi₂ set.", "warnings": ["Some of these results are doubtful; see the notes after them."], "dopant_density_in_1e14_per_cm2": 1.59, "segregation_energy_eV": {"from the interior of NiSi₂": {"r2SCAN": -1.45, "HSE06": -1.19}}, "electron_barrier_shift_eV": {"r2SCAN": -0.17, "HSE06": -0.2}, "lowest_site_at_the_interface": {"relaxed_in": "r2SCAN", "place": "the first atomic layer of NiSi₂", "sort": "in place of Ni", "height_over_the_boundary_A": 0.2, "neighbours": "10 Si at 2.58 to 3.24 Å", "replaces_atom": 92, "moved_off_that_site_A": 1.0}, "barriers_eV": {"r2SCAN": {"clean": {"for electrons": 0.33, "for holes": 0.45}, "doped": {"for electrons": 0.16, "for holes": 0.62}}, "HSE06": {"clean": {"for electrons": 0.46, "for holes": 0.69}, "doped": {"for electrons": 0.26, "for holes": 0.89}}}, "at_a_lower_density_in_r2SCAN": {"dopant_density_in_1e14_per_cm2": 0.8, "segregation_energy_eV": {"from the interior of NiSi₂": -1.4}, "electron_barrier_shift_eV": -0.07, "neighbours_at_the_interface": "10 Si at 2.58 to 3.19 Å"}, "over_all_sorts_of_site_in_r2SCAN": {"lowest_sort": {"at the interface": "in place of Si", "inside Si": "as an interstitial", "inside NiSi₂": "in place of Si"}, "segregation_energy_eV": {"from the interior of Si": -2.8, "from the interior of NiSi₂": -0.75}, "electron_barrier_shift_eV": -0.11}, "sites": [{"relaxed_in": "r2SCAN", "place": "the interior of Si", "sort": "as an interstitial", "height_over_the_boundary_A": -14.5, "neighbours": "10 Si at 2.50 to 2.85 Å", "moment_muB": {"r2SCAN": 0.8}, "counts_as_the_interface": false, "energy_eV": {"r2SCAN": 1.48}, "raises_the_upper_ends_levels_against_the_lowers_by_eV": {"r2SCAN": 0.15}}, {"relaxed_in": "r2SCAN", "place": "the first atomic layer of NiSi₂", "sort": "in place of Ni", "height_over_the_boundary_A": 0.2, "neighbours": "10 Si at 2.58 to 3.24 Å", "replaces_atom": 92, "moved_off_that_site_A": 1.0, "counts_as_the_interface": true, "energy_eV": {"r2SCAN": 0.0, "HSE06": 0.0}, "electron_barrier_shift_eV": {"r2SCAN": -0.17, "HSE06": -0.2}}, {"relaxed_in": "r2SCAN", "place": "the first atomic layer of NiSi₂", "sort": "in place of Si", "height_over_the_boundary_A": 0.8, "neighbours": "3 Ni at 2.47 to 2.54 Å and 7 Si at 2.51 to 2.83 Å", "replaces_atom": 93, "counts_as_the_interface": true, "energy_eV": {"r2SCAN": -1.32, "HSE06": -1.34}, "electron_barrier_shift_eV": {"r2SCAN": -0.11, "HSE06": -0.14}}, {"relaxed_in": "r2SCAN", "place": "the second atomic layer of NiSi₂", "sort": "in place of Ni", "height_over_the_boundary_A": 2.0, "neighbours": "9 Si at 2.55 to 3.11 Å and 2 Ni at 3.04 to 3.13 Å", "replaces_atom": 94, "moved_off_that_site_A": 1.0, "largest_move_of_another_atom_A": 1.3, "counts_as_the_interface": true, "energy_eV": {"r2SCAN": 0.75}, "electron_barrier_shift_eV": {"r2SCAN": 0.07}}, {"relaxed_in": "r2SCAN", "place": "the second atomic layer of NiSi₂", "sort": "in place of Ni", "height_over_the_boundary_A": 2.4, "neighbours": "8 Si at 2.52 to 2.77 Å and 2 Ni at 3.17 to 3.21 Å", "replaces_atom": 94, "moved_off_that_site_A": 0.6, "counts_as_the_interface": true, "energy_eV": {"r2SCAN": 1.12}, "electron_barrier_shift_eV": {"r2SCAN": 0.01}}, {"relaxed_in": "r2SCAN", "place": "the interior of NiSi₂", "sort": "in place of Si", "height_over_the_boundary_A": 8.5, "neighbours": "4 Ni at 2.49 to 2.50 Å and 6 Si at 2.75 to 2.78 Å", "replaces_atom": 135, "counts_as_the_interface": false, "energy_eV": {"r2SCAN": -0.57}}, {"relaxed_in": "r2SCAN", "place": "the interior of NiSi₂", "sort": "in place of Ni", "height_over_the_boundary_A": 8.7, "neighbours": "8 Si at 2.53 to 2.70 Å and 1 Ni at 3.31 Å", "replaces_atom": 133, "moved_off_that_site_A": 0.4, "counts_as_the_interface": false, "energy_eV": {"r2SCAN": 1.45, "HSE06": 1.19}}], "change_in_an_electrons_potential_energy": {"about": "In r²SCAN, with the dopant on that lowest site: the median over the other atoms in slices of 4 Å, against the deep atoms of Si.", "height_over_the_boundary_A": [-29, -25, -21, -17, -14, -10, -6, -2, 2, 6, 9, 13, 16], "eV": [0.0, 0.0, 0.0, 0.0, 0.0, 0.0, -0.01, -0.01, 0.19, 0.16, 0.17, 0.17, 0.17]}, "structures": {"about": "Cartesian positions in Å, both relaxed in r²SCAN. The doped one has the lowest site at the interface, and began from PET-MAD's relaxed structure. Atoms count from 1.", "cell": [[3.8496, 5.4442, 0.0], [-7.6993, 5.4442, 0.0], [0.0, 0.0, 60.1069]], "boundary_z": 37.58, "held_atoms": [1, 2, 3, 4, 13, 14, 15, 16, 25, 26, 27, 28, 37, 38, 39, 40, 41, 42, 142, 143, 144, 145, 146, 147, 160, 161, 162, 163, 164, 165, 178, 179, 180, 181, 182, 183], "clean": ["Si -1.930 8.170 7.656", "Si -3.856 4.066 7.655", "Si -3.855 5.438 9.564", "Si -1.930 6.798 9.565", "Si -1.926 8.160 11.488", "Si -3.850 4.078 11.488", "Si -3.847 5.438 13.412", "Si -1.922 6.801 13.412", "Si -1.918 8.161 15.338", "Si -3.843 4.079 15.338", "Si -3.839 5.440 17.263", "Si -1.914 6.802 17.264", "Si 1.919 2.726 7.656", "Si -3.855 9.510 7.656", "Si 3.844 5.438 9.565", "Si -5.780 6.798 9.564", "Si 1.924 2.716 11.488", "Si -3.850 9.522 11.488", "Si 3.852 5.438 13.412", "Si -5.771 6.801 13.412", "Si 1.932 2.717 15.338", "Si -3.843 9.523 15.338", "Si 3.860 5.440 17.263", "Si -5.764 6.802 17.264", "Si -1.930 2.726 7.655", "Si -0.006 4.066 7.656", "Si -0.006 5.438 9.565", "Si 1.919 6.797 9.564", "Si -1.926 2.715 11.487", "Si -0.001 4.077 11.488", "Si 0.003 5.438 13.412", "Si 1.928 6.801 13.412", "Si -1.918 2.717 15.337", "Si 0.007 4.079 15.338", "Si 0.011 5.440 17.263", "Si 1.936 6.802 17.263", "H -1.930 7.302 6.440", "H -3.857 4.933 6.439", "H -5.780 7.303 6.439", "H -3.855 10.377 6.439", "H -1.929 1.858 6.439", "H -0.006 4.934 6.439", "Si -1.910 8.162 19.189", "Si -3.835 4.080 19.189", "Si -3.831 5.441 21.114", "Si -1.906 6.803 21.115", "Si -1.902 8.164 23.040", "Si -3.827 4.082 23.039", "Si -3.823 5.442 24.963", "Si -1.898 6.805 24.966", "Si -1.895 8.165 26.892", "Si -3.819 4.083 26.888", "Si -3.815 5.444 28.812", "Si -1.890 6.806 28.819", "Si -1.886 8.167 30.746", "Si -3.811 4.084 30.735", "Si 1.939 2.718 19.189", "Si -3.835 9.525 19.189", "Si 3.868 5.441 21.114", "Si -5.756 6.803 21.115", "Si 1.947 2.720 23.040", "Si -3.827 9.526 23.039", "Si 3.876 5.442 24.964", "Si -5.748 6.805 24.966", "Si 1.955 2.721 26.892", "Si -3.819 9.527 26.888", "Si 3.884 5.444 28.812", "Si -5.740 6.806 28.819", "Si 1.963 2.723 30.746", "Si -3.811 9.528 30.735", "Si -1.910 2.718 19.189", "Si 0.015 4.080 19.189", "Si 0.019 5.441 21.114", "Si 1.944 6.803 21.115", "Si -1.902 2.720 23.040", "Si 0.023 4.082 23.039", "Si 0.026 5.442 24.964", "Si 1.951 6.805 24.966", "Si -1.895 2.721 26.892", "Si 0.030 4.083 26.888", "Si 0.034 5.444 28.812", "Si 1.959 6.806 28.819", "Si -1.886 2.723 30.746", "Si 0.039 4.084 30.735", "Si -3.807 5.452 32.651", "Si -1.882 6.806 32.673", "Si -1.878 8.170 34.596", "Si -3.802 4.075 34.555", "Si -3.806 5.462 36.470", "Si -1.880 6.888 36.571", "Si -3.816 4.119 38.434", "Ni -1.894 8.180 38.553", "Si -3.820 6.965 38.587", "Ni -3.821 5.501 40.384", "Si -5.748 4.171 40.319", "Si -5.744 6.857 40.415", "Ni -1.900 8.260 42.276", "Si -3.824 6.905 42.245", "Si -3.822 9.593 42.256", "Si 3.893 5.452 32.651", "Si -5.732 6.806 32.673", "Si 1.972 2.726 34.596", "Si -3.802 9.519 34.555", "Si 0.044 0.018 36.470", "Si -5.730 6.888 36.571", "Si -3.816 9.563 38.434", "Ni 1.956 2.736 38.553", "Si 0.030 1.521 38.587", "Ni 0.028 0.057 40.383", "Si 1.951 4.171 40.319", "Si -1.894 1.413 40.415", "Ni 1.950 2.816 42.276", "Si 0.026 1.461 42.245", "Si 0.027 4.149 42.256", "Si 0.043 5.452 32.651", "Si 1.968 6.806 32.673", "Si -1.878 2.726 34.596", "Si 0.047 4.075 34.555", "Si 0.044 5.462 36.470", "Si -1.880 1.443 36.571", "Si 0.034 4.119 38.434", "Ni -1.894 2.736 38.553", "Si 0.030 6.965 38.587", "Ni 0.028 5.501 40.384", "Si -1.898 4.171 40.319", "Si -1.894 6.857 40.415", "Ni -1.900 2.816 42.276", "Si 0.026 6.905 42.245", "Si -3.822 4.149 42.256", "Ni 0.026 5.546 44.134", "Si -1.899 4.193 44.146", "Si -1.896 6.887 44.160", "Ni -1.894 2.823 46.050", "Si 0.030 6.910 46.032", "Si -3.815 4.171 46.030", "Ni 0.039 5.539 47.912", "Si -1.888 4.186 47.941", "Si -1.884 6.889 47.935", "Ni -1.880 2.807 49.835", "Si 0.043 6.892 49.826", "Si -3.804 4.172 49.820", "Ni 0.048 5.527 51.719", "Si -1.877 4.179 51.719", "Si -1.877 6.875 51.719", "Ni -1.876 2.805 53.607", "Si 0.049 6.901 53.607", "Si -3.801 4.153 53.607", "Ni 0.026 0.102 44.134", "Si 1.950 4.193 44.146", "Si -1.896 1.443 44.160", "Ni 1.956 2.823 46.050", "Si 0.030 1.466 46.032", "Si 0.034 4.171 46.030", "Ni 0.039 0.095 47.912", "Si 1.962 4.186 47.941", "Si -1.884 1.445 47.935", "Ni 1.969 2.807 49.835", "Si 0.043 1.447 49.826", "Si 0.045 4.173 49.820", "Ni 0.048 0.083 51.719", "Si 1.972 4.179 51.719", "Si -1.877 1.431 51.719", "Ni 1.974 2.805 53.607", "Si 0.049 1.457 53.607", "Si 0.049 4.153 53.607", "Ni -3.823 5.546 44.134", "Si -5.749 4.193 44.146", "Si -5.745 6.887 44.160", "Ni -1.894 8.267 46.050", "Si -3.820 6.910 46.032", "Si -3.815 9.616 46.030", "Ni -3.811 5.539 47.912", "Si -5.737 4.186 47.941", "Si -5.733 6.889 47.935", "Ni -1.880 8.252 49.835", "Si -3.806 6.892 49.826", "Si -3.804 9.617 49.820", "Ni -3.802 5.527 51.719", "Si -5.727 4.179 51.719", "Si -5.727 6.875 51.719", "Ni -1.876 8.249 53.607", "Si -3.801 6.901 53.607", "Si -3.801 9.598 53.607"], "doped": ["Si -1.930 8.170 7.628", "Si -3.856 4.066 7.627", "Si -3.855 5.438 9.536", "Si -1.930 6.798 9.537", "Si -1.933 8.145 11.465", "Si -3.858 4.062 11.456", "Si -3.860 5.406 13.387", "Si -1.935 6.768 13.383", "Si -1.937 8.113 15.314", "Si -3.862 4.030 15.308", "Si -3.864 5.375 17.239", "Si -1.939 6.737 17.234", "Si 1.919 2.726 7.628", "Si -3.855 9.510 7.628", "Si 3.844 5.438 9.536", "Si -5.780 6.798 9.536", "Si 1.917 2.701 11.464", "Si -3.858 9.507 11.456", "Si 3.839 5.406 13.388", "Si -5.784 6.768 13.383", "Si 1.913 2.668 15.314", "Si -3.862 9.475 15.308", "Si 3.836 5.375 17.240", "Si -5.788 6.737 17.235", "Si -1.930 2.726 7.627", "Si -0.006 4.066 7.628", "Si -0.006 5.438 9.537", "Si 1.919 6.797 9.536", "Si -1.933 2.700 11.464", "Si -0.008 4.062 11.456", "Si -0.010 5.406 13.387", "Si 1.915 6.768 13.383", "Si -1.937 2.668 15.314", "Si -0.012 4.030 15.308", "Si -0.014 5.375 17.239", "Si 1.911 6.737 17.235", "H -1.930 7.302 6.412", "H -3.857 4.933 6.411", "H -5.780 7.303 6.411", "H -3.855 10.377 6.411", "H -1.929 1.858 6.411", "H -0.006 4.934 6.411", "Si -1.941 8.081 19.166", "Si -3.865 3.999 19.160", "Si -3.867 5.343 21.091", "Si -1.943 6.706 21.086", "Si -1.945 8.050 23.018", "Si -3.869 3.967 23.011", "Si -3.871 5.311 24.943", "Si -1.946 6.673 24.937", "Si -1.949 8.017 26.868", "Si -3.873 3.934 26.862", "Si -3.876 5.275 28.793", "Si -1.953 6.638 28.787", "Si -1.960 7.981 30.720", "Si -3.876 3.886 30.705", "Si 1.909 2.637 19.167", "Si -3.865 9.444 19.161", "Si 3.832 5.344 21.093", "Si -5.792 6.706 21.088", "Si 1.906 2.607 23.020", "Si -3.868 9.413 23.015", "Si 3.830 5.314 24.947", "Si -5.794 6.676 24.942", "Si 1.905 2.576 26.875", "Si -3.870 9.383 26.869", "Si 3.830 5.285 28.803", "Si -5.794 6.647 28.799", "Si 1.905 2.554 30.731", "Si -3.872 9.361 30.731", "Si -1.940 2.637 19.167", "Si -0.015 3.999 19.160", "Si -0.017 5.344 21.091", "Si 1.908 6.706 21.088", "Si -1.943 2.607 23.020", "Si -0.018 3.969 23.011", "Si -0.019 5.314 24.942", "Si 1.905 6.676 24.942", "Si -1.945 2.577 26.875", "Si -0.020 3.939 26.862", "Si -0.020 5.287 28.790", "Si 1.907 6.647 28.798", "Si -1.937 2.546 30.733", "Si -0.018 3.917 30.709", "Si -3.896 5.232 32.625", "Si -1.969 6.581 32.624", "Si -1.976 7.912 34.557", "Si -3.927 3.840 34.533", "Si -3.970 5.268 36.408", "Si -1.929 6.393 36.397", "Si -3.549 4.266 38.533", "Zr -1.905 8.661 37.705", "Si -3.833 7.039 38.547", "Ni -3.738 5.631 40.380", "Si -5.733 4.262 40.270", "Si -5.763 6.856 40.435", "Ni -1.867 8.335 42.215", "Si -3.800 6.983 42.247", "Si -3.827 9.615 42.274", "Si 3.834 5.268 32.665", "Si -5.786 6.618 32.650", "Si 1.930 2.517 34.577", "Si -3.865 9.341 34.592", "Si -0.047 -0.073 36.487", "Si -5.811 6.783 36.626", "Si -4.133 9.663 38.548", "Ni 1.863 2.686 38.569", "Si -0.017 1.492 38.628", "Ni -0.048 0.091 40.449", "Si 1.865 4.180 40.357", "Si -1.926 1.470 40.431", "Ni 1.925 2.837 42.276", "Si -0.001 1.501 42.281", "Si 0.014 4.211 42.249", "Si -0.010 5.268 32.632", "Si 1.906 6.635 32.672", "Si -1.947 2.574 34.588", "Si 0.025 3.869 34.519", "Si 0.094 5.246 36.401", "Si -1.951 1.371 36.602", "Si 0.023 4.104 38.446", "Ni -1.850 2.750 38.556", "Si 0.040 7.044 38.537", "Ni 0.004 5.572 40.326", "Si -1.851 4.216 40.355", "Si -1.876 7.091 40.216", "Ni -1.908 2.867 42.286", "Si 0.020 6.954 42.223", "Si -3.807 4.241 42.235", "Ni 0.032 5.581 44.122", "Si -1.903 4.239 44.152", "Si -1.880 6.944 44.117", "Ni -1.885 2.851 46.049", "Si 0.039 6.937 46.025", "Si -3.805 4.211 46.018", "Ni 0.045 5.559 47.908", "Si -1.881 4.202 47.943", "Si -1.878 6.913 47.921", "Ni -1.876 2.817 49.836", "Si 0.048 6.900 49.827", "Si -3.800 4.183 49.816", "Ni 0.048 5.527 51.719", "Si -1.877 4.179 51.719", "Si -1.877 6.875 51.719", "Ni -1.876 2.805 53.607", "Si 0.049 6.901 53.607", "Si -3.801 4.153 53.607", "Ni 0.026 0.116 44.148", "Si 1.949 4.219 44.153", "Si -1.894 1.478 44.162", "Ni 1.958 2.846 46.054", "Si 0.034 1.487 46.039", "Si 0.040 4.201 46.023", "Ni 0.044 0.110 47.917", "Si 1.967 4.202 47.943", "Si -1.878 1.464 47.934", "Ni 1.971 2.818 49.836", "Si 0.047 1.454 49.830", "Si 0.048 4.183 49.816", "Ni 0.048 0.083 51.719", "Si 1.972 4.179 51.719", "Si -1.877 1.431 51.719", "Ni 1.974 2.805 53.607", "Si 0.049 1.457 53.607", "Si 0.049 4.153 53.607", "Ni -3.814 5.608 44.128", "Si -5.732 4.237 44.126", "Si -5.751 6.917 44.166", "Ni -1.878 8.298 46.023", "Si -3.810 6.943 46.035", "Si -3.810 9.636 46.036", "Ni -3.802 5.557 47.911", "Si -5.730 4.201 47.934", "Si -5.728 6.906 47.936", "Ni -1.876 8.261 49.829", "Si -3.802 6.899 49.828", "Si -3.801 9.625 49.820", "Ni -3.802 5.527 51.719", "Si -5.727 4.179 51.719", "Si -5.727 6.875 51.719", "Ni -1.876 8.249 53.607", "Si -3.801 6.901 53.607", "Si -3.801 9.598 53.607"]}, "notes_on_the_results": {"warnings": ["At the interface r²SCAN puts Zr 1.32 eV lower in place of Si, so the main values aren't those of its lowest site.", "Inside NiSi₂, r²SCAN puts Zr 2.03 eV lower in place of Si, so the main value from there isn't counted from its lowest site."]}, "run_times": ["r²SCAN relaxation in our DFT code, 24 runs (183 to 184 atoms): 166 to 690 s each on 16 vCPUs (AMD EPYC).", "search of the dopant's sites with the learned potential PET-MAD (183 atoms): 643 s on 16 vCPUs (AMD EPYC).", "r²SCAN single point in our DFT code, 18 runs (2 to 184 atoms): 3 to 524 s each on 16 vCPUs (AMD EPYC).", "run in our DFT code that needed a larger machine (184 atoms): 512 s on 16 vCPUs (AMD EPYC).", "r²SCAN relaxation in our DFT code, 5 runs (184 to 366 atoms): 145 to 582 s each on 32 vCPUs (AMD EPYC).", "run in our DFT code that needed a larger machine (184 atoms): 578 s on 32 vCPUs (AMD EPYC).", "r²SCAN single point in our DFT code (184 atoms): 755 s on 60 vCPUs (Intel Xeon).", "HSE06 single point in our DFT code, 8 runs (183 atoms): 322 to 517 s each on 32 vCPUs (AMD EPYC).", "HSE06 single point in our DFT code (2 atoms): 7 s on 16 vCPUs (AMD EPYC).", "HSE06 single point in our DFT code (3 atoms): 26 s on 16 vCPUs (AMD EPYC).", "r²SCAN single point in our DFT code, 3 runs (366 atoms): 187 to 427 s each on 32 vCPUs (AMD EPYC).", "r²SCAN band edges of a bulk crystal in our DFT code, 2 runs (2 atoms): 5 s each on 16 vCPUs (AMD EPYC).", "HSE06 band edges of a bulk crystal in our DFT code (2 atoms): 7 s on 16 vCPUs (AMD EPYC)."]}